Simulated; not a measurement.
{"formula": "AgFeSe2", "space_group": "I-42d", "property": "relaxed structure and ground state", "method": {"name": "LDA", "program": "dft", "in_general": "The crystal is relaxed with density functional theory in a plane-wave PAW code, using LDA, the local density approximation, with spin. DFT starts from a learned potential's guess (PET-MAD or PET-OMat) where that lies near the starting structure, and from the starting structure too where the guess goes far. A few collinear magnetic orders are tried wherever a moment survives, and the relaxation keeps the starting symmetry unless such an order lowers it. All this is at 0 K, for perfectly ordered crystals, without zero-point energy, spin–orbit coupling, a Hubbard U or long-range dispersion forces.", "caveats": ["The ground state's runs didn't search the filling of the open d or f shell, so a state of lower energy, perhaps with a gap, may have been missed.", "Its PAW files were made for PBE, and in tests two programs' LDA formation energies typically differed by 0.01 eV per atom, and by 0.02 in oxides."]}, "structure": {"cell": {"a": 5.671, "c": 10.696}, "sites": [["Ag", "4a", 0, 0, 0], ["Fe", "4b", 0, 0, 0.5], ["Se", "8d", 0.292, 0.25, 0.125]], "relaxed_in": "LDA", "starting_structure": "a calculated one from the Alexandria database", "before_relaxation": {"space_group": "I-42d", "cell": {"a": 5.92, "c": 11.084}, "sites": [["Ag", "4a", 0, 0, 0], ["Fe", "4b", 0, 0, 0.5], ["Se", "8d", 0.2869, 0.25, 0.125]]}}, "values": {"volume_Å3_per_atom": 21.5, "density_g_per_cm3": 6.21, "formation_energy_eV_per_atom": -0.03, "band_gap_eV": 0.0, "magnetic_order": "antiferromagnetic", "net_spin_moment_μB_per_formula_unit": 0.0, "largest_atomic_spin_moment_μB": 2.6}, "notes_on_the_results": {"notes": ["Relaxed AgFeSe₂: space group I-42d, 8 atoms in the primitive cell, 21.50 Å³ per atom, 6.21 g/cm³", "Neighbours: Ag has 4 Se at 2.56 Å [AgSe₄ tetrahedron, angles 106 to 117°]. Fe has 4 Se at 2.28 Å [FeSe₄ tetrahedron]. Se has 2 Fe at 2.28 Å (118° apart) and 2 Ag at 2.56 Å. The shortest Ag–Ag distance is 3.90 Å, Ag–Fe 3.90 Å and Fe–Fe 3.90 Å.", "Formation energy: −0.030 eV per atom, from fcc Ag (space group Fm-3m), hcp Fe (space group P6_3/mmc; LDA puts this form 160 meV per atom lower than bcc Fe) and trigonal Se (space group P3_121).", "Magnetism: antiferromagnetic, with no net moment. Spins are opposed in all of the Fe–Fe pairs at 3.90 Å. The spins form alternating (001) layers, 2.7 Å apart. The moments within atomic spheres, whose radii are about 0.4 of each atom's shortest bond and so grow with it, are Fe ±2.60 μB.", "This is the lowest state found from 23 collinear starts. On one structure close to the final one, rougher runs with fewer k-points give the states these energies in meV per Fe, by the share of Fe–Fe pairs that are opposed: this order (all at 3.90 Å and none at 5.67 Å), −305; 3/4 at 3.90 Å and half at 5.67 Å, −224; half at 3.90 Å and all at 5.67 Å, −123; half at 3.90 Å and none at 5.67 Å, −115; parallel (1.7 μB on Fe), 0. With each relaxed and with the full k-points, this state lies 231 meV per Fe below parallel spins. The list leaves out further states, from −32 up.", "Band gap (LDA): none, so it is a metal. The density of states at the Fermi level, averaged over about 0.1 eV, is 0.34 per eV per atom."]}, "run_times": {"this_calculation": ["The learned potential PET-OMat, first guess at the structure, which DFT may not use (8 atoms): 9 s on 4 vCPUs (AMD EPYC).", "LDA single point, 24 runs: from 6 s (8 atoms, 200 k-points, light settings) to 44 s (8 atoms, 600 k-points, spin-polarised) on 4 vCPUs (AMD EPYC), summing to 6.8 min.", "LDA single point, 8 runs (16 atoms, spin-polarised, light settings): from 16 s to 50 s (both of those: 108 k-points) on 16 vCPUs, summing to 3.6 min.", "LDA relaxation, 2 runs (8 atoms, spin-polarised): 54 s (200 k-points, 11 steps) and 63 s (245 k-points, 14 steps) on 4 vCPUs (AMD EPYC).", "LDA relaxation, 6 runs (spin-polarised): from 9 s (8 atoms, 245 k-points, 5 steps) to 79 s (8 atoms, 576 k-points, 5 steps) on 16 vCPUs, summing to 4.6 min.", "LDA single point with band energies (8 atoms, 600 k-points, bands at 168 k-points, spin-polarised): 32 s on 16 vCPUs (Intel Xeon).", "Together these used 2.9 vCPU-hours."]}}